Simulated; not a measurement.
{"formula": "BaPdZnAl", "space_group": "R3m", "property": "optical response and colour of a metal", "method": {"name": "r²SCAN", "program": "dft", "known_error": "In our tests on 21 metals, its reflectance near 633 nm missed the measured one by 4 percentage points in the median, but by 19 to 28 in copper, TiN and AuAl₂, and in an earlier test by 38 in VN."}, "notes": ["The spectrum is that of independent particles, without local fields or spin–orbit coupling. The free electrons' damping isn't calculated, but taken as 0.1 eV. The transitions between bands are smeared by 0.1 eV, and their lifetimes, which would smooth peaks and dips, are left out.", "A reflectance is a flat surface's at normal incidence, and the colour is that of its mirror reflection in daylight. They and ε are means over polarisations. The film is free-standing and has that mean ε, and the sunlight is AM1.5G. The sphere is far smaller than the wavelength, and a value for a range is a mean over photon energy. The dip is the lowest clear local minimum from 390 to 750 nm, and its place is only rough.", "The lowest plasmon is taken as the first energy at which ε₁ rises through zero with an ε₂ under 2, or under 5 if that zero is sharp. The strongest peak of energy loss can lie far higher."], "values": {"unscreened_plasma_energy_of_free_electrons_eV": 4.93, "least_unscreened_plasma_energy_over_polarisations_eV": 2.12, "polarisation_of_plasmon_and_onset": "across c", "lowest_plasmon_eV": 2.92, "interband_onset_eV": null, "width_of_clear_window_above_plasmon_eV": 0.0, "reflectance_percent": {"450 nm": 44, "550 nm": 58, "633 nm": 60, "650 nm": 60}, "permittivity_at_633_nm": {"ε1": -6.9, "ε2": 10}, "dip_in_reflectance": {"wavelength_nm": 410, "reflectance_percent": 21}, "interband_ε2": {"0.5 eV": 41, "0.75 eV": 36, "1 eV": 16, "1.25 eV": 11, "1.5 eV": 10, "2 eV": 9.2, "3 eV": 4.1, "5 eV": 4.8}, "plasmonic_quality_−ε1/ε2_at_633_nm": 0.68, "colour_CIELAB": {"L*": 81, "a*": -5, "b*": 15, "C*": 16}, "sunlight_absorbed_by_an_opaque_piece_percent": 40, "daylight_through_a_10_nm_film_percent": 51, "width_of_hyperbolic_range_eV": 0.0, "absorption_of_a_small_sphere_in_water_um2_per_um3": {"400 to 700 nm": 36, "700 to 1350 nm": 6.0}, "mean_interband_ε2_from_800_to_2500_nm": 22}, "structure": {"cell": {"a": 4.393, "c": 17.871}, "sites": [["Ba", "3a", 0, 0, 0], ["Pd", "3a", 0, 0, 0.4921], ["Zn", "3a", 0, 0, 0.1894], ["Al", "3a", 0, 0, 0.8087]], "relaxed_in": "r²SCAN", "starting_structure": "a calculated one from the Alexandria database"}, "ground_state": {"method": "r²SCAN", "program": "dft", "energy_above_hull_meV_per_atom": 52, "magnetic_order": "none"}, "notes_on_the_results": {"notes": ["The free electrons' plasma energy is 4.93 eV (5.9 across c and 2.1 along c). The plasmon is given for light polarised across c, where the crystal conducts best. With the transitions between bands, the lowest plasmon lies at 2.92 eV, where that polarisation's ε₁ rises through zero and ε₂, with the free electrons' part, is 2.3. With such a loss a zero counts only if its width is under a fifth of its energy, and this one's width is 0.35 eV. By axis, the lowest plasmons are: 2.92 eV across c and none under 8 eV (a zero at 0.44 eV is too damped) along c.", "Up to 8 eV, the mean ε₂ of the transitions between bands has local peaks of 43 at 0.6 eV and 8.6 at 3.6 eV. For light polarised across c, the ε₂ of the transitions between bands is already over 1 at 0.3 eV, the lowest energy that is looked at, so no onset is given. It is over 1 at the plasmon, so no clear window, in which it would stay under 1, opens there.", "At 633 nm, by axis, ε is −10 + 10i across c and −0.65 + 10i along c. Depending on the polarisation, it reflects 68% across c and 44% along c, a contrast of 24 points.", "Between 0.5 and 5 eV, a small sphere of it in water absorbs with its most prominent peak at 2.68 eV, where its cross-section for each volume is 85 μm² per μm³ and ε is −3.2 + 2.4i for the polarisation that absorbs most. The sphere's plasmon needs ε₁ near −3.5 and a small ε₂.", "From 0.80 eV to 1.88 eV, ε₁ is negative for one polarisation and positive for another, and that is the widest of several such stretches. But to count as hyperbolic it has to be larger in size than ε₂ in both, and no such range is 0.05 eV wide. Within that stretch it comes nearest at 1.48 eV, where ε is −15 + 11i across c and 7.9 + 11i along c."]}, "run_times": {"this_property": ["r²SCAN single point with independent-particle optics (4 atoms, 675 k-points, 62 bands, k·p interpolation between the k-points): 43 s on 4 vCPUs (Intel Xeon)."]}}